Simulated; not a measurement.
{"formula": "Cu5ZnAl2", "space_group": "P4/mmm", "property": "orbital make-up of the electronic states", "method": {"name": "r²SCAN, with Löwdin's projections of the states", "program": "our DFT code", "known_error": "In our tests on 61 crystals, our DFT code and VASP agreed within 0.05 eV on a centre and 1 point on a share nine times in ten, but another choice of orbitals often changes a share by 10 to 60% of itself, and typically moves a centre by 0.1 eV, or by 0.3 for an early metal's d and 0.7 for a metal's p."}, "notes": ["Our DFT code projects the states on free atoms' orbitals, made orthogonal by Löwdin's method, and our own script averages over energy, so counts and shares are approximate.", "A shell's centre is the mean energy of the middle 80% of its filled states, over all its element's atoms, and its marks are the means around their 10% and 90% points. Its count includes its share of the bonds, so a formally empty shell has one too.", "In our tests against measurement (in arXiv:1505.05245 and arXiv:2007.11150), r²SCAN put the d states of Zn and Cd 1.6 to 3.2 eV too high.", "Energies are from the Fermi level, and states are counted down to −12 eV, or −17 for Zn 3d and Al 3p. A shell may have gaps between its marks, so its centre is a mean and needn't be a level. Weight in a distant band can pull a mark far out, and the centre too.", "Densities of states are of both spins, and are converged to about 5%, except beside narrow peaks and in dips. Those at the Fermi level are averaged over about 0.1 eV, so beside a steep edge they take in its tail.", "The rest of the states lies in shells that aren't named, such as most elements' outer s, or in no orbital, as between the atoms. Most metals' empty p shells aren't projected on, so their neighbours' counts and shares take in part of that weight."], "structure": {"cell": {"a": 4.133, "c": 5.787}, "sites": [["Cu", "1a", 0, 0, 0], ["Cu", "4i", 0, 0.5, 0.2473], ["Zn", "1d", 0.5, 0.5, 0.5], ["Al", "1b", 0, 0, 0.5], ["Al", "1c", 0.5, 0.5, 0]], "relaxed_in": "r²SCAN", "starting_structure": "a calculated one from the Open Quantum Materials Database"}, "values": {"filled_shells": {"Cu 3d": {"electrons_per_atom": 9.8, "centre_eV": -3.69, "lower_mark_eV": -5.0, "upper_mark_eV": -2.5}, "Zn 3d": {"electrons_per_atom": 10.0, "centre_eV": -8.0, "lower_mark_eV": -8.2, "upper_mark_eV": -7.2}, "Al 3p": {"electrons_per_atom": 3.0, "centre_eV": -4.03, "lower_mark_eV": -8.0, "upper_mark_eV": -0.8}}, "states_at_the_fermi_level_per_eV_per_atom": 0.23, "mean_states_per_eV_per_atom_in_ranges_from_the_fermi_level": {"−1.5 to 0 eV": 0.29, "−0.3 to 0 eV": 0.24, "0 to 0.3 eV": 0.21, "0 to 1.5 eV": 0.17}, "shares_at_the_fermi_level_percent": {"Al 3p": 39, "Cu 3d": 21, "Zn 3d": 1, "the rest": 39}, "states_at_the_fermi_level_per_eV_per_atom_of_its_element": {"Cu 3d": 0.076, "Zn 3d": 0.01, "Al 3p": 0.36}}, "ground_state": {"method": "r²SCAN", "program": "our DFT code", "energy_above_hull_meV_per_atom": 26, "magnetic_order": "none"}, "notes_on_the_results": {"notes": ["Within 1.5 eV of the Fermi level the density of states, per eV and atom and averaged over about 0.1 eV, is highest (0.37) at −1.40 eV. Within 1.5 eV of the Fermi level it is lowest (0.14) at +1.40 eV."]}, "run_times": {"this_property": ["Our DFT code, r²SCAN single point with density of states (8 atoms, 486 k-points, 3,072-point k-mesh for the density of states): 14 s on 16 vCPUs (AMD EPYC)."]}}